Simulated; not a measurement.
{"formula": "Li4Cu3O6", "space_group": "Cm", "property": "Bader charges", "method": {"name": "r²SCAN, with Bader's analysis of the density", "program": "our DFT code", "known_error": "In our tests on over 100 crystals, our DFT code's and VASP's mean charges of an element differed by 0.01 e in the median, and by about 0.3 e at most, in perchlorates, where our DFT code's match a calculation with all the electrons."}, "notes": ["Sites are numbered by element in the order of the structure's list, and are given only where an element's atoms differ by 0.05 e or more.", "A Bader charge is not an oxidation state: in a salt it's usually smaller, and in an alloy it also counts how the atoms share the space.", "Our own script averages the atoms' charges, and gives any maximum of the density on a bond between two like atoms of a non-metal or metalloid to those atoms.", "Electrons between the atoms, as in an electride, count as an atom's unless the density has a maximum there.", "The remaining notes are on the crystal's structure and ground state.", "Without a U, r²SCAN can turn an insulating oxide or halide with moments into a metal.", "r²SCAN can give a metal moments that are too large, or that the real one lacks, and can choose the wrong order."], "caution": "The crystal's structure or ground state is in some doubt; see the notes after the results.", "values": {"mean_charges_e": {"Li": 0.89, "Cu": 1.2, "O": -1.19}, "charges_of_unlike_sites_e": {"Cu1": 1.22, "Cu2": 1.11, "Cu3": 1.24, "Cu4": 1.18, "O1": -1.18, "O2": -1.22, "O3": -1.22, "O4": -1.09, "O5": -1.21, "O6": -1.21, "O7": -1.16, "O8": -1.23}, "mean_basin_volumes_Å3": {"Li": 3.0, "Cu": 11.0, "O": 14.5}}, "structure": {"cell": {"a": 10.062, "b": 8.159, "c": 7.19, "beta": 116.83}, "sites": [["Li", "2a", 0, 0, 0], ["Li", "2a", 0.4045, 0, 0.693], ["Li", "4b", 0.0224, 0.3374, 0.0458], ["Li", "4b", 0.2206, 0.1639, 0.2896], ["Li", "4b", 0.3179, 0.3389, 0.6006], ["Cu", "2a", 0.2255, 0, 0.9087], ["Cu", "2a", 0.5159, 0, 0.4204], ["Cu", "4b", 0.0063, 0.1636, 0.416], ["Cu", "4b", 0.2118, 0.3333, 0.8885], ["O", "2a", 0.0822, 0, 0.3146], ["O", "2a", 0.6033, 0, 0.9341], ["O", "2a", 0.7976, 0, 0.8], ["O", "2a", 0.9222, 0, 0.4992], ["O", "4b", 0.1034, 0.3208, 0.3453], ["O", "4b", 0.1394, 0.1638, 0.9938], ["O", "4b", 0.3169, 0.1649, 0.8353], ["O", "4b", 0.4183, 0.1731, 0.4949]], "relaxed_in": "r²SCAN", "starting_structure": "a calculated one from the Materials Project"}, "ground_state": {"method": "r²SCAN", "program": "our DFT code", "energy_above_hull_meV_per_atom": 17, "magnetic_order": "ferromagnetic", "kind_of_order_is_decided_in_this_method": false}, "notes_on_the_results": {"notes": ["The remaining notes are on the crystal's structure and ground state.", "Learned potentials relaxed some other structures of this formula and put them higher, and DFT didn't calculate them, so one may still be lower.", "The magnetic order is undecided, since the lowest states are too close to rank with confidence.", "The ground state's Fermi level lies about 0.5 eV above a gap of about 0.3 eV, with 2 electrons between them for every 26 atoms."]}, "run_times": {"this_property": ["Our DFT code, r²SCAN single point with Bader charges (26 atoms, 384 k-points, spin-polarised): 3.0 min on 16 vCPUs (Intel Xeon)."]}}